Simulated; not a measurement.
{"material": "monolayer SnSe on Re(0001)", "family": "contacts to monolayer semiconductors", "design": {"channel": "SnSe", "contact": "Re", "face": null}, "system": "monolayer SnSe on Re(0001)", "channel": "SnSe", "contact": "Re", "contact_structure": "hcp", "contact_face": "(0001)", "method": "One unstrained sheet on a slab of the contact, relaxed in r²SCAN+rVV10 by our DFT code, with 0.1 eV of Gaussian smearing, from a structure that the learned potential PET-MAD had chosen and relaxed. The free sheet's HSE06 band edges, with spin–orbit shifts from r²SCAN in VASP, are placed by the electrostatic potential at the sheet's innermost atoms. The values are the cells' weighted mean.", "check_against_measurements": {"summary": "Against published spectra of 18 monolayers on clean conductors (such as those of Bruix et al.), hole barriers were 0.20 eV off (root mean square, and 0.64 at worst), and the change from one channel to another 0.13 eV off, while three monolayer transistors' electron barriers (Xing et al. and Liu et al.) were 0.16 to 0.63 eV under the calculated ones. The change from one contact to another is much less sure: in those spectra it was 0.23 eV off, no better than predicting no change (0.20), and in devices, mostly of thicker flakes that were calculated as one sheet, it was 0.34 eV off against 0.42, a gain that rests on one laboratory's series, with only 5 of 14 large calculated changes measured at half their size or more. One more measured contact gave no result, as its relaxation didn't settle. A later comparison, with one spectrum each of MoSSe, WSSe, PtTe₂, phosphorene, arsenene and PbI₂ (such as that of Sakano et al.), was worse: their hole barriers were 0.38 eV off (0.73 for phosphorene), and a change of channel 0.41 eV, against 0.73 for predicting none. Beyond those, only the dichalcogenides of Mo and W, PtSe₂, InSe and GaSe were compared. The other properties, the metallic compounds and most of the other contacts weren't.", "properties": {"electron barrier": {"bar": "missed, with an error of 0.23 eV in a change of contact in spectra, against 0.20 for predicting no change, though it met the bar in devices and, over all the spectra, for a change of channel", "least_change_taken_as_resolved": "0.45 eV"}, "hole barrier": {"bar": "missed, with an error of 0.23 eV in a change of contact in spectra, against 0.20 for predicting no change, though it met the bar in devices and, over all the spectra, for a change of channel", "least_change_taken_as_resolved": "0.45 eV"}}, "failed": {"a barrier's change between two contacts, against spectra": "an error in a change of 0.23 eV, against a bar of 0.40 and 0.20 for predicting no change, though it beat that against devices"}}, "limits": "This is an ideal, clean and static contact to an undoped sheet, unlike a metal that is evaporated straight onto one. The free sheet's edges are moved rigidly, which leaves out the contact's screening of the gap and the mixing of their states. Barriers read from transistors can be far lower. Only pure Fe, Co and Ni have spin, and no charge density wave is looked for, though a contact's free top layer can relax into one. The sheet can shift one thin slab's work function by up to about 0.3 eV.", "caution": "Some of these results are doubtful; see the notes after them.", "definitions": "The electron barrier is the sheet's conduction edge less the Fermi level, and the hole barrier the Fermi level less its valence edge. The spacing is between the two facing planes of atoms. The work of separation parts the two without letting either relax.", "free_sheet": {"structure": "puckered", "lattice_A": [4.163, 4.5], "ionisation_energy_eV": 4.752, "electron_affinity_eV": 3.206}, "values": {"electron_barrier_eV": 0.78, "hole_barrier_eV": 0.765, "work_function_of_slab_underside_eV": 5.021, "vacuum_level_change_on_adding_sheet_eV": -0.58, "rigid_work_of_separation_J_per_m2": 3.042, "spacing_between_outer_planes_A": 2.466}, "cells": [{"contact_thickness": "4 planes", "contact_strains": [0.0262, -0.0173], "area_A2": 112.41, "weight": 0.5, "values": {"electron_barrier_eV": 0.81, "hole_barrier_eV": 0.735, "work_function_of_slab_underside_eV": 5.05, "vacuum_level_change_on_adding_sheet_eV": -0.574, "rigid_work_of_separation_J_per_m2": 3.05, "spacing_between_outer_planes_A": 2.468}, "largest_force_eV_per_A": 0.035, "structure_from_learned_potential": {"cell_A": [[4.163, 9.0, 0.0], [-8.326, 9.0, 0.0], [0.0, 0.0, 27.049]], "symbols": ["Sn", "Sn", "Se", "Se", "Sn", "Sn", "Se", "Se", "Sn", "Sn", "Se", "Se", "Sn", "Sn", "Se", "Se", "Sn", "Sn", "Se", "Se", "Sn", "Sn", "Se", "Se", "Re", "Re", "Re", "Re", "Re", "Re", "Re", "Re", "Re", "Re", "Re", "Re", "Re", "Re", "Re", "Re", "Re", "Re", "Re", "Re", "Re", "Re", "Re", "Re", "Re", "Re", "Re", "Re", "Re", "Re", "Re", "Re", "Re", "Re", "Re", "Re", "Re", "Re", "Re", "Re", "Re", "Re", "Re", "Re", "Re", "Re", "Re", "Re", "Re", "Re", "Re", "Re", "Re", "Re", "Re", "Re", "Re", "Re", "Re", "Re", "Re", "Re", "Re", "Re", "Re", "Re", "Re", "Re"], "positions_A": [[0.768, 11.866, 16.117], [1.394, 14.007, 19.502], [-0.119, 11.773, 18.666], [1.981, 14.275, 16.826], [0.148, 16.008, 15.982], [1.371, 18.764, 18.455], [-0.683, 17.103, 18.189], [1.688, 18.65, 15.522], [-0.463, 21.032, 15.82], [0.682, 21.97, 18.424], [-1.413, 20.732, 19.721], [2.157, 23.17, 15.525], [3.369, 6.651, 16.004], [5.07, 10.166, 18.396], [4.327, 6.628, 18.346], [5.654, 9.241, 15.516], [4.352, 11.978, 16.024], [5.438, 13.966, 19.968], [3.367, 12.289, 20.049], [5.423, 14.173, 17.174], [4.086, 16.335, 16.21], [5.574, 18.58, 19.214], [3.341, 16.951, 18.803], [6.061, 18.372, 16.476], [-4.609, 5.813, 13.534], [-5.607, 8.499, 13.478], [-6.565, 11.093, 13.722], [0.028, 0.013, 13.503], [-0.967, 2.673, 13.543], [-1.936, 5.304, 13.504], [-2.91, 7.958, 13.624], [-3.85, 10.585, 13.564], [-4.914, 13.291, 13.469], [0.765, 4.774, 13.512], [-0.228, 7.401, 13.544], [-1.124, 10.094, 13.517], [-2.198, 12.69, 13.522], [-3.169, 15.334, 13.578], [2.457, 6.89, 13.521], [1.525, 9.524, 13.557], [0.515, 12.171, 13.52], [-4.408, 7.412, 11.403], [-5.388, 10.059, 11.403], [-6.367, 12.707, 11.403], [0.245, 1.588, 11.403], [-0.735, 4.236, 11.403], [-1.714, 6.883, 11.403], [-2.694, 9.53, 11.403], [-3.673, 12.177, 11.403], [-4.653, 14.824, 11.403], [0.98, 6.353, 11.403], [0.0, 9.0, 11.403], [-0.98, 11.648, 11.403], [-1.959, 14.295, 11.403], [-7.102, 7.942, 11.403], [2.694, 8.471, 11.403], [1.714, 11.118, 11.403], [-3.428, 4.765, 11.403], [-4.653, 5.824, 9.11], [-5.632, 8.471, 9.11], [-6.612, 11.118, 9.11], [0.0, 0.0, 9.11], [-0.98, 2.647, 9.11], [-1.959, 5.294, 9.11], [-2.939, 7.942, 9.11], [-3.918, 10.589, 9.11], [-4.898, 13.236, 9.11], [0.735, 4.765, 9.11], [-0.245, 7.412, 9.11], [-1.224, 10.059, 9.11], [-2.204, 12.707, 9.11], [-3.184, 15.354, 9.11], [2.449, 6.883, 9.11], [1.469, 9.53, 9.11], [0.49, 12.177, 9.11], [-4.408, 7.412, 7.0], [-5.388, 10.059, 7.0], [-6.367, 12.707, 7.0], [0.245, 1.588, 7.0], [-0.735, 4.236, 7.0], [-1.714, 6.883, 7.0], [-2.694, 9.53, 7.0], [-3.673, 12.177, 7.0], [-4.653, 14.824, 7.0], [0.98, 6.353, 7.0], [0.0, 9.0, 7.0], [-0.98, 11.648, 7.0], [-1.959, 14.295, 7.0], [-7.102, 7.942, 7.0], [2.694, 8.471, 7.0], [1.714, 11.118, 7.0], [-3.428, 4.765, 7.0]]}, "structure_after_dft": {"cell_A": [[4.163, 9.0, 0.0], [-8.326, 9.0, 0.0], [0.0, 0.0, 27.049]], "symbols": ["Sn", "Sn", "Se", "Se", "Sn", "Sn", "Se", "Se", "Sn", "Sn", "Se", "Se", "Sn", "Sn", "Se", "Se", "Sn", "Sn", "Se", "Se", "Sn", "Sn", "Se", "Se", "Re", "Re", "Re", "Re", "Re", "Re", "Re", "Re", "Re", "Re", "Re", "Re", "Re", "Re", "Re", "Re", "Re", "Re", "Re", "Re", "Re", "Re", "Re", "Re", "Re", "Re", "Re", "Re", "Re", "Re", "Re", "Re", "Re", "Re", "Re", "Re", "Re", "Re", "Re", "Re", "Re", "Re", "Re", "Re", "Re", "Re", "Re", "Re", "Re", "Re", "Re", "Re", "Re", "Re", "Re", "Re", "Re", "Re", "Re", "Re", "Re", "Re", "Re", "Re", "Re", "Re", "Re", "Re"], "positions_A": [[0.685, 11.661, 16.119], [1.114, 13.87, 19.559], [-0.371, 11.683, 18.691], [2.01, 13.902, 17.023], [0.479, 15.707, 15.91], [1.131, 18.498, 18.434], [-0.641, 16.604, 18.027], [1.6, 18.665, 15.545], [-0.707, 20.863, 15.856], [0.603, 21.807, 18.41], [-1.468, 20.933, 19.938], [2.199, 23.154, 15.506], [3.354, 6.006, 15.896], [4.739, 10.608, 18.743], [4.199, 6.463, 18.287], [5.648, 9.066, 15.496], [4.33, 11.872, 15.997], [5.42, 14.216, 19.89], [3.333, 12.418, 20.215], [5.259, 14.173, 17.132], [4.442, 16.536, 16.085], [5.26, 18.524, 19.442], [3.239, 16.854, 18.676], [6.24, 18.434, 16.869], [-4.621, 5.809, 13.491], [-5.588, 8.494, 13.456], [-6.58, 11.071, 13.688], [-0.01, 0.021, 13.483], [-0.981, 2.675, 13.514], [-1.939, 5.295, 13.48], [-2.938, 7.958, 13.59], [-3.875, 10.605, 13.511], [-4.906, 13.26, 13.482], [0.74, 4.772, 13.484], [-0.231, 7.407, 13.485], [-1.175, 10.084, 13.492], [-2.191, 12.688, 13.481], [-3.167, 15.368, 13.542], [2.464, 6.881, 13.516], [1.526, 9.519, 13.462], [0.51, 12.166, 13.495], [-4.408, 7.412, 11.409], [-5.388, 10.059, 11.409], [-6.367, 12.707, 11.409], [0.245, 1.588, 11.409], [-0.735, 4.236, 11.409], [-1.714, 6.883, 11.409], [-2.694, 9.53, 11.409], [-3.673, 12.177, 11.409], [-4.653, 14.824, 11.409], [0.98, 6.353, 11.409], [0.0, 9.0, 11.409], [-0.98, 11.648, 11.409], [-1.959, 14.295, 11.409], [-7.102, 7.942, 11.409], [2.694, 8.471, 11.409], [1.714, 11.118, 11.409], [-3.428, 4.765, 11.409], [-4.653, 5.824, 9.082], [-5.632, 8.471, 9.082], [-6.612, 11.118, 9.082], [0.0, 0.0, 9.082], [-0.98, 2.647, 9.082], [-1.959, 5.294, 9.082], [-2.939, 7.942, 9.082], [-3.918, 10.589, 9.082], [-4.898, 13.236, 9.082], [0.735, 4.765, 9.082], [-0.245, 7.412, 9.082], [-1.224, 10.059, 9.082], [-2.204, 12.707, 9.082], [-3.184, 15.354, 9.082], [2.449, 6.883, 9.082], [1.469, 9.53, 9.082], [0.49, 12.177, 9.082], [-4.408, 7.412, 7.005], [-5.388, 10.059, 7.005], [-6.367, 12.707, 7.005], [0.245, 1.588, 7.005], [-0.735, 4.236, 7.005], [-1.714, 6.883, 7.005], [-2.694, 9.53, 7.005], [-3.673, 12.177, 7.005], [-4.653, 14.824, 7.005], [0.98, 6.353, 7.005], [0.0, 9.0, 7.005], [-0.98, 11.648, 7.005], [-1.959, 14.295, 7.005], [-7.102, 7.942, 7.005], [2.694, 8.471, 7.005], [1.714, 11.118, 7.005], [-3.428, 4.765, 7.005]]}}, {"contact_thickness": "5 planes", "contact_strains": [0.0262, -0.0173], "area_A2": 112.41, "weight": 0.5, "values": {"electron_barrier_eV": 0.751, "hole_barrier_eV": 0.794, "work_function_of_slab_underside_eV": 4.991, "vacuum_level_change_on_adding_sheet_eV": -0.586, "rigid_work_of_separation_J_per_m2": 3.033, "spacing_between_outer_planes_A": 2.465}, "largest_force_eV_per_A": 0.098, "structure_from_learned_potential": {"cell_A": [[4.163, 9.0, 0.0], [-8.326, 9.0, 0.0], [0.0, 0.0, 29.244]], "symbols": ["Sn", "Sn", "Se", "Se", "Sn", "Sn", "Se", "Se", "Sn", "Sn", "Se", "Se", "Sn", "Sn", "Se", "Se", "Sn", "Sn", "Se", "Se", "Sn", "Sn", "Se", "Se", "Re", "Re", "Re", "Re", "Re", "Re", "Re", "Re", "Re", "Re", "Re", "Re", "Re", "Re", "Re", "Re", "Re", "Re", "Re", "Re", "Re", "Re", "Re", "Re", "Re", "Re", "Re", "Re", "Re", "Re", "Re", "Re", "Re", "Re", "Re", "Re", "Re", "Re", "Re", "Re", "Re", "Re", "Re", "Re", "Re", "Re", "Re", "Re", "Re", "Re", "Re", "Re", "Re", "Re", "Re", "Re", "Re", "Re", "Re", "Re", "Re", "Re", "Re", "Re", "Re", "Re", "Re", "Re", "Re", "Re", "Re", "Re", "Re", "Re", "Re", "Re", "Re", "Re", "Re", "Re", "Re", "Re", "Re", "Re", "Re"], "positions_A": [[-7.7, 16.255, 18.242], [-5.699, 19.366, 20.631], [-6.702, 16.311, 20.558], [-5.363, 18.73, 17.748], [-6.743, 21.396, 18.289], [-5.648, 23.387, 22.161], [-7.739, 21.737, 22.244], [-5.554, 23.594, 19.386], [-7.12, 25.556, 18.424], [-5.542, 28.068, 21.47], [-7.773, 26.409, 21.021], [-4.953, 27.81, 18.807], [-2.305, 11.908, 18.224], [-1.316, 14.411, 21.556], [-2.92, 12.25, 20.84], [-0.699, 14.574, 18.774], [-2.492, 16.458, 18.226], [-1.372, 19.233, 20.712], [-3.383, 17.529, 20.511], [-1.086, 19.214, 17.785], [-3.271, 21.588, 18.087], [-2.04, 22.412, 20.691], [-4.077, 21.215, 22.059], [-0.517, 23.733, 17.75], [-4.624, 5.82, 15.809], [-5.608, 8.492, 15.87], [-6.547, 11.127, 15.787], [0.037, 0.025, 15.7], [-0.931, 2.619, 15.984], [-1.926, 5.288, 15.742], [-2.915, 7.934, 15.776], [-3.828, 10.621, 15.788], [-4.885, 13.222, 15.751], [0.734, 4.802, 15.703], [-0.233, 7.406, 15.753], [-1.166, 10.041, 15.774], [-2.153, 12.732, 15.73], [-3.148, 15.348, 15.73], [2.464, 6.866, 15.805], [1.492, 9.532, 15.734], [0.511, 12.181, 15.754], [-4.408, 7.412, 13.628], [-5.388, 10.059, 13.628], [-6.367, 12.707, 13.628], [0.245, 1.588, 13.628], [-0.735, 4.236, 13.628], [-1.714, 6.883, 13.628], [-2.694, 9.53, 13.628], [-3.673, 12.177, 13.628], [-4.653, 14.824, 13.628], [0.98, 6.353, 13.628], [0.0, 9.0, 13.628], [-0.98, 11.648, 13.628], [-1.959, 14.295, 13.628], [-7.102, 7.942, 13.628], [2.694, 8.471, 13.628], [1.714, 11.118, 13.628], [-3.428, 4.765, 13.628], [-4.653, 5.824, 11.38], [-5.632, 8.471, 11.38], [-6.612, 11.118, 11.38], [0.0, 0.0, 11.38], [-0.98, 2.647, 11.38], [-1.959, 5.294, 11.38], [-2.939, 7.942, 11.38], [-3.918, 10.589, 11.38], [-4.898, 13.236, 11.38], [0.735, 4.765, 11.38], [-0.245, 7.412, 11.38], [-1.224, 10.059, 11.38], [-2.204, 12.707, 11.38], [-3.184, 15.354, 11.38], [2.449, 6.883, 11.38], [1.469, 9.53, 11.38], [0.49, 12.177, 11.38], [-4.408, 7.412, 9.113], [-5.388, 10.059, 9.113], [-6.367, 12.707, 9.113], [0.245, 1.588, 9.113], [-0.735, 4.236, 9.113], [-1.714, 6.883, 9.113], [-2.694, 9.53, 9.113], [-3.673, 12.177, 9.113], [-4.653, 14.824, 9.113], [0.98, 6.353, 9.113], [0.0, 9.0, 9.113], [-0.98, 11.648, 9.113], [-1.959, 14.295, 9.113], [-7.102, 7.942, 9.113], [2.694, 8.471, 9.113], [1.714, 11.118, 9.113], [-3.428, 4.765, 9.113], [-4.653, 5.824, 7.0], [-5.632, 8.471, 7.0], [-6.612, 11.118, 7.0], [0.0, 0.0, 7.0], [-0.98, 2.647, 7.0], [-1.959, 5.294, 7.0], [-2.939, 7.942, 7.0], [-3.918, 10.589, 7.0], [-4.898, 13.236, 7.0], [0.735, 4.765, 7.0], [-0.245, 7.412, 7.0], [-1.224, 10.059, 7.0], [-2.204, 12.707, 7.0], [-3.184, 15.354, 7.0], [2.449, 6.883, 7.0], [1.469, 9.53, 7.0], [0.49, 12.177, 7.0]]}, "structure_after_dft": {"cell_A": [[4.163, 9.0, 0.0], [-8.326, 9.0, 0.0], [0.0, 0.0, 29.244]], "symbols": ["Sn", "Sn", "Se", "Se", "Sn", "Sn", "Se", "Se", "Sn", "Sn", "Se", "Se", "Sn", "Sn", "Se", "Se", "Sn", "Sn", "Se", "Se", "Sn", "Sn", "Se", "Se", "Re", "Re", "Re", "Re", "Re", "Re", "Re", "Re", "Re", "Re", "Re", "Re", "Re", "Re", "Re", "Re", "Re", "Re", "Re", "Re", "Re", "Re", "Re", "Re", "Re", "Re", "Re", "Re", "Re", "Re", "Re", "Re", "Re", "Re", "Re", "Re", "Re", "Re", "Re", "Re", "Re", "Re", "Re", "Re", "Re", "Re", "Re", "Re", "Re", "Re", "Re", "Re", "Re", "Re", "Re", "Re", "Re", "Re", "Re", "Re", "Re", "Re", "Re", "Re", "Re", "Re", "Re", "Re", "Re", "Re", "Re", "Re", "Re", "Re", "Re", "Re", "Re", "Re", "Re", "Re", "Re", "Re", "Re", "Re", "Re"], "positions_A": [[-7.639, 15.55, 18.112], [-6.292, 20.125, 20.96], [-6.84, 16.005, 20.521], [-5.366, 18.63, 17.724], [-6.672, 21.425, 18.236], [-5.624, 23.711, 22.143], [-7.712, 21.918, 22.446], [-5.748, 23.7, 19.386], [-6.615, 26.03, 18.329], [-5.669, 28.039, 21.575], [-7.759, 26.398, 20.894], [-4.782, 27.936, 18.943], [-1.955, 12.238, 18.341], [-1.586, 14.376, 21.784], [-3.016, 12.19, 20.878], [-0.683, 14.502, 19.247], [-2.256, 16.276, 18.153], [-1.539, 19.068, 20.663], [-3.347, 17.202, 20.27], [-1.069, 19.212, 17.764], [-3.392, 21.42, 18.103], [-2.088, 22.361, 20.672], [-4.182, 21.435, 22.16], [-0.481, 23.682, 17.753], [-4.629, 5.825, 15.707], [-5.631, 8.498, 15.849], [-6.559, 11.149, 15.774], [0.056, 0.027, 15.694], [-0.946, 2.606, 15.938], [-1.944, 5.299, 15.709], [-2.924, 7.932, 15.72], [-3.846, 10.615, 15.725], [-4.881, 13.222, 15.718], [0.733, 4.797, 15.719], [-0.232, 7.419, 15.76], [-1.148, 10.045, 15.72], [-2.176, 12.689, 15.733], [-3.147, 15.333, 15.718], [2.49, 6.878, 15.752], [1.474, 9.535, 15.716], [0.498, 12.208, 15.757], [-4.408, 7.412, 13.61], [-5.388, 10.059, 13.61], [-6.367, 12.707, 13.61], [0.245, 1.588, 13.61], [-0.735, 4.236, 13.61], [-1.714, 6.883, 13.61], [-2.694, 9.53, 13.61], [-3.673, 12.177, 13.61], [-4.653, 14.824, 13.61], [0.98, 6.353, 13.61], [0.0, 9.0, 13.61], [-0.98, 11.648, 13.61], [-1.959, 14.295, 13.61], [-7.102, 7.942, 13.61], [2.694, 8.471, 13.61], [1.714, 11.118, 13.61], [-3.428, 4.765, 13.61], [-4.653, 5.824, 11.365], [-5.632, 8.471, 11.365], [-6.612, 11.118, 11.365], [0.0, 0.0, 11.365], [-0.98, 2.647, 11.365], [-1.959, 5.294, 11.365], [-2.939, 7.942, 11.365], [-3.918, 10.589, 11.365], [-4.898, 13.236, 11.365], [0.735, 4.765, 11.365], [-0.245, 7.412, 11.365], [-1.224, 10.059, 11.365], [-2.204, 12.707, 11.365], [-3.184, 15.354, 11.365], [2.449, 6.883, 11.365], [1.469, 9.53, 11.365], [0.49, 12.177, 11.365], [-4.408, 7.412, 9.108], [-5.388, 10.059, 9.108], [-6.367, 12.707, 9.108], [0.245, 1.588, 9.108], [-0.735, 4.236, 9.108], [-1.714, 6.883, 9.108], [-2.694, 9.53, 9.108], [-3.673, 12.177, 9.108], [-4.653, 14.824, 9.108], [0.98, 6.353, 9.108], [0.0, 9.0, 9.108], [-0.98, 11.648, 9.108], [-1.959, 14.295, 9.108], [-7.102, 7.942, 9.108], [2.694, 8.471, 9.108], [1.714, 11.118, 9.108], [-3.428, 4.765, 9.108], [-4.653, 5.824, 7.004], [-5.632, 8.471, 7.004], [-6.612, 11.118, 7.004], [0.0, 0.0, 7.004], [-0.98, 2.647, 7.004], [-1.959, 5.294, 7.004], [-2.939, 7.942, 7.004], [-3.918, 10.589, 7.004], [-4.898, 13.236, 7.004], [0.735, 4.765, 7.004], [-0.245, 7.412, 7.004], [-1.224, 10.059, 7.004], [-2.204, 12.707, 7.004], [-3.184, 15.354, 7.004], [2.449, 6.883, 7.004], [1.469, 9.53, 7.004], [0.49, 12.177, 7.004]]}}], "notes_on_the_results": {"notes": ["a bond in the sheet has changed by over 10%, so the barriers only say where the free sheet's edges would lie"]}, "run_times": ["starting structure from the learned potential PET-MAD, 2 runs (92 to 109 atoms): 113 to 117 s each on 16 vCPUs (AMD EPYC, Intel Xeon).", "r²SCAN+rVV10 relaxation in our DFT code (92 atoms): 4,221 s on 16 vCPUs (Intel Xeon).", "r²SCAN+rVV10 single point in our DFT code, 2 runs (92 to 109 atoms): 220 to 288 s each on 60 vCPUs (AMD EPYC, Intel Xeon).", "r²SCAN+rVV10 single points on the whole and its two parts in our DFT code (92 atoms): 739 s on 16 vCPUs (Intel Xeon).", "r²SCAN+rVV10 relaxation in our DFT code (109 atoms): 2,785 s on 60 vCPUs (Intel Xeon).", "r²SCAN+rVV10 single points on the whole and its two parts in our DFT code (109 atoms): 236 s on 60 vCPUs (AMD EPYC)."]}